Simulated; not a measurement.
{"subject": "Diffusion of one Mn adatom on Ir(100)", "series": ["Adatoms on Ir(100), in which the adatom changes", "Mn adatoms on metals' fcc (100) faces, in which the substrate's metal changes"], "substrate": "The cell has Ir₈₀ and one adatom, in 10.84 × 10.84 Å at 90°, and is 23.2 Å high. It was cut from the fcc crystal (a = 3.834 Å in r²SCAN+rVV10), with close-packed rows along x, and its lowest 32 atoms are held. The clean slab was relaxed in each semilocal method, also from one random shake, which found nothing lower by over 0.02 eV. No other reconstruction was tried, whatever the real face does.", "method": {"r²SCAN+rVV10": "Plane-wave PAW in the DFT code, with a cutoff of 570 eV (the middle of a smooth one), 3 × 3 k-points centred on Γ, Gaussian smearing of 0.15 eV extrapolated to zero, and a dipole correction. Spin is collinear, with a free moment. Each site and saddle is converged to 0.03 eV/Å on DFT's own forces, and each saddle's DFT curvature along its path is negative or nearly zero, unless a doubt says otherwise. Forces had an SCF tolerance of 1e-6 eV an atom, which is looser than the default. Each energy had the default, and the program's search for lower electronic states.", "PBEsol": "Converged in the same way at its own lattice constant (-0.1%), with a cutoff of 420 eV. Its points began at r²SCAN+rVV10's, and it had no search of its own for other sites or paths.", "RPBE": "Converged in the same way at its own lattice constant (+1.4%), with a cutoff of 420 eV. Its points began at r²SCAN+rVV10's, and it had no search of its own for other sites or paths.", "search": "The learned potential PET-OMat-S v1.0.0, corrected to this case's 11 r²SCAN+rVV10 points, proposed the structures. From 5 unlike places it found 2 sites and traced 1 path between sites, and 2 exchanges with one surface atom, of which DFT followed the lowest if it came within about 0.6 eV of the hops. Every energy here is DFT's, but which sites a saddle joins, and the stability of each point in other directions, rest on that corrected potential. An exchange that DFT didn't follow can still end far below the adatom's lowest site.", "left_out": "The energies have no zero-point or thermal part, and no spin–orbit coupling. The cell is neutral, and the surface has no defects but those named."}, "known_errors": ["Against 87 measured barriers on flat faces, mostly of metals, r²SCAN+rVV10's median error is 26% (0.08 eV), more often too high than too low, which misses our mark of 20%. Between cases that share an adatom or a substrate and differ by over 0.1 eV, it has the right order in 169 of 186 pairs, with a mean error of 47% of the mean difference. The measurements have errors too, and those of different laboratories sometimes differ severalfold. On the 67 that all three have, the median errors are 25% in r²SCAN+rVV10, 26% in PBEsol and 19% in RPBE.", "Against 26 measured adsorption energies of metal atoms, nearly all on metals, r²SCAN+rVV10's median error is 26% (0.53 eV; always guessing the measured median gives 15%), and it binds too strongly in 21. That misses our mark of 10%.", "A harder search from other starts, begun on another potential, was made for 24 random cases of this sort. It changed none of 31 barriers by over 0.03 eV, and 2 more had a value in only one of the searches. Rearranged structures are only met by chance, and it met one over 0.1 eV below the usual search's lowest in 1 of those cases. In one its lowest site was 1.6 eV (20%) higher.", "In 15 random cases on flat metals, two more layers with a finer k-mesh and more vacuum changed barriers by a mean of 0.01 eV (2% of their mean size) and at most 0.03 eV, and adsorption energies by a mean of 0.04 eV (1% or less of their mean size) and at most 0.14 eV. In 1 case the larger cell gave no barrier. In one more the two cells' lowest sites were unlike structures, 2.8 eV apart.", "In 11 random cases on flat metals, a wider cell changed barriers by a mean of 0.01 eV (3% of their mean size) and at most 0.07 eV, and adsorption energies by a mean of 0.04 eV (1% of their mean size) and at most 0.11 eV. In one more the two cells' lowest sites were unlike structures, 1.1 eV apart."], "meanings": "An adsorption energy is from the clean slab and the free atom, and is negative where the atom binds. A barrier for hopping is the highest saddle on the lowest route that was found from the adatom's lowest site to a copy of it, less that site's energy. A structure counts as rearranged, and not as a site, if an atom of the slab has left its place, or if the adatom lies over 2 Å below where it would touch the slab from above (by covalent radii).", "energies_eV": {"barrier for hopping, in the easiest direction": {"r²SCAN+rVV10": 0.76, "PBEsol": 0.838, "RPBE": 0.7}, "adsorption energy": {"r²SCAN+rVV10": -4.818, "PBEsol": -5.024, "RPBE": -4.026}}, "agreement_between_methods": ["The barrier for hopping spans 0.138 eV among these 3 methods, or 18% of their mean size.", "The adsorption energy spans 0.998 eV among these 3 methods, or 22% of their mean size.", "They agree on the sign of each energy that more than one of them gives."], "rates_per_second": {"about": "At 25, 100, 250 and 400 °C, for crossing one copy of that saddle from the site that its barrier counts from, by transition-state theory with no tunnelling or recrossing. Every method takes r²SCAN+rVV10's prefactors, which treat the adatom alone, on a held slab, as a quantum harmonic oscillator. The prefactors haven't been checked against measurements, and an error of 0.1 eV in a barrier changes a rate 49-fold at 25 °C and 5.6-fold at 400 °C.", "hopping, in the easiest direction": {"prefactor": "3.7e12, 3.6e12, 3.6e12, 3.6e12 (from vibrations of 3.9, 3.9 and 6.0 THz at the site, and 3.9 and 6.6 THz across the saddle)", "r²SCAN+rVV10": "5.2e-1, 2.0e2, 1.7e5, 7.4e6", "PBEsol": "2.5e-2, 1.8e1, 3.1e4, 1.9e6", "RPBE": "5.4e0, 1.3e3, 6.6e5, 2.1e7", "fastest_over_slowest": "2.2e2, 73, 21, 11"}}, "routes_in_r²SCAN+rVV10": {"barrier for hopping, in the easiest direction": "Routes of this height span the whole plane. On the corrected potential one of them has 1 move, of 2.7 Å, and advances by (0.0, -2.7) Å."}, "sites_and_saddles_in_r²SCAN+rVV10": {"lowest site": {"place": "a fourfold hollow", "nearest_neighbours_A": "2 Ir at 2.60, 2 Ir at 2.61", "height_over_the_clean_slab's_outermost_atom_A": 1.77, "most_displaced_atom_of_the_slab": "Ir, by 0.03 Å", "adatom's_Bader_charge_e": 0.86, "adatom's_Hirshfeld_moment_muB": 4.41, "cell's_moment_muB": 4.3, "change_in_the_work_function_eV": -0.63, "atoms_around_the_adatom_A": "Mn 0.00 0.00 0.00; Ir -1.37 1.37 -1.74; Ir -1.37 -1.37 -1.74; Ir 1.37 1.37 -1.74; Ir 1.37 -1.37 -1.74; Ir 0.00 0.00 -3.56"}, "saddle of the hop": {"energy_over_the_lowest_site_eV": 0.76, "place": "a bridge", "nearest_neighbours_A": "2 Ir at 2.47", "height_over_the_clean_slab's_outermost_atom_A": 2.04, "most_displaced_atom_of_the_slab": "Ir, by 0.04 Å", "adatom's_Bader_charge_e": 0.82, "adatom's_Hirshfeld_moment_muB": 4.6, "cell's_moment_muB": 4.6, "change_in_the_work_function_eV": -0.88, "adatom's_rough_share_of_the_motion_along_the_path": 0.99, "atoms_around_the_adatom_A": "Mn 0.00 0.00 0.00; Ir -1.39 0.00 -2.04; Ir 1.39 0.00 -2.04; Ir -1.36 2.71 -2.03; Ir 1.36 2.71 -2.03; Ir -1.36 -2.71 -2.03; Ir 1.36 -2.71 -2.03; Ir 0.00 1.36 -3.84; Ir 0.00 -1.36 -3.84"}}, "clean_surface": {"work_function_eV": {"r²SCAN+rVV10": 5.73, "PBEsol": 5.68, "RPBE": 5.4}, "top_layer's_d_band_centre_from_the_Fermi_level_eV": {"r²SCAN+rVV10": {"Ir": -2.19}}}, "free_atom": {"moment_muB": {"r²SCAN+rVV10": 5.0, "PBEsol": 5.0, "RPBE": 5.0}}, "run_times": ["r²SCAN+rVV10 relaxation of a bulk metal in the DFT code (1 atoms): 12 s on 8 vCPUs (AMD EPYC).", "r²SCAN+rVV10 relaxation of a clean slab (80 atoms): 676 s on 16 vCPUs (AMD EPYC).", "search for sites and paths on the learned potential PET-OMat-S v1.0.0 (81 atoms): 81 s on 8 vCPUs (AMD EPYC).", "r²SCAN+rVV10 single points that steer the search in the DFT code, 3 runs (81 atoms): 550 to 1,587 s each on 16 vCPUs (Intel Xeon).", "search for sites and paths on the learned potential PET-OMat-S v1.0.0, corrected to the DFT points so far, 2 runs (81 atoms): 150 to 191 s each on 8 vCPUs (AMD EPYC).", "r²SCAN+rVV10 points that settle a minimum, and its search for lower states, in the DFT code (81 atoms): 582 s on 16 vCPUs (AMD EPYC).", "r²SCAN+rVV10 points that settle a saddle, and its search for lower states, in the DFT code (81 atoms): 915 s on 16 vCPUs (AMD EPYC).", "r²SCAN+rVV10 single point of a clean slab, with the search for lower states, in the DFT code (80 atoms): 773 s on 16 vCPUs (AMD EPYC).", "r²SCAN+rVV10 states of a free atom in the DFT code (1 atoms): 38 s on 8 vCPUs (AMD EPYC).", "r²SCAN+rVV10 single points for the adatom's vibrations in the DFT code, 2 runs (81 atoms): 1,559 to 1,838 s each on 16 vCPUs (AMD EPYC 9755, Intel Xeon Platinum 8488C).", "PBEsol relaxation of a bulk metal in the DFT code (1 atoms): 8 s on 8 vCPUs (AMD EPYC).", "PBEsol relaxation of a clean slab, 2 runs (80 atoms): 42 to 250 s each on 16 vCPUs (AMD EPYC).", "PBEsol single point of a clean slab, with the search for lower states, in the DFT code (80 atoms): 277 s on 16 vCPUs (AMD EPYC).", "PBEsol states of a free atom in the DFT code (1 atoms): 10 s on 8 vCPUs (AMD EPYC).", "PBEsol points that settle a minimum, and its search for lower states, in the DFT code (81 atoms): 333 s on 16 vCPUs (AMD EPYC).", "PBEsol points that settle a saddle, and its search for lower states, in the DFT code (81 atoms): 379 s on 16 vCPUs (AMD EPYC).", "RPBE relaxation of a bulk metal in the DFT code (1 atoms): 9 s on 8 vCPUs (AMD EPYC).", "RPBE relaxation of a clean slab, 2 runs (80 atoms): 30 to 284 s each on 16 vCPUs (AMD EPYC).", "RPBE single point of a clean slab, with the search for lower states, in the DFT code (80 atoms): 300 s on 16 vCPUs (AMD EPYC).", "RPBE states of a free atom in the DFT code (1 atoms): 13 s on 8 vCPUs (AMD EPYC).", "RPBE points that settle a minimum, and its search for lower states, in the DFT code (81 atoms): 493 s on 16 vCPUs (AMD EPYC).", "RPBE points that settle a saddle, and its search for lower states, in the DFT code (81 atoms): 1,125 s on 16 vCPUs (Intel Xeon)."]}